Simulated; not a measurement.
{"formula": "Li2Si2O5", "space_group": "Pbcn", "property": "effective masses", "method": {"name": "r²SCAN without spin–orbit coupling or phonons, as the bare bands' conductivity masses, averaged over each edge's carriers at 300 K", "program": "The DFT code and BoltzTraP2 26.3.1", "known_error": "We have no test on bands as narrow as its holes', whose masses depend strongly on the functional, and whose real carriers often hop as small polarons, while in our tests the electrons' masses of 12 semiconductors were 8% off HSE06's."}, "notes": ["A carrier's mass is the harmonic mean over directions.", "The distance to the next band is the least at one k-point, among the states within 0.1 eV of the edge.", "Coordinates of k are in the reciprocal axes of the conventional cell.", "The remaining notes are on the crystal's structure and ground state.", "The gap in r²SCAN is typically 20 to 30% too narrow, by our tests."], "structure": {"cell": {"a": 5.66, "b": 4.789, "c": 14.639}, "sites": [["Li", "8d", 0.0983, 0.192, 0.0509], ["Si", "8d", 0.0937, 0.3072, 0.8519], ["O", "4c", 0, 0.7568, 0.25], ["O", "8d", 0.0763, 0.2111, 0.5681], ["O", "8d", 0.1495, 0.3561, 0.3614]], "relaxed_in": "r²SCAN", "starting_structure": "a measured one from the Crystallography Open Database"}, "values": {"electron_mass_mₑ": 0.56, "electron_masses_by_direction_mₑ": {"along b": 0.53, "along a": 0.55, "along c": 0.59}, "electron_density_of_states_mass_mₑ": 0.55, "effective_density_of_conduction_states_at_300_K_per_cm3": 1e+19, "conduction_bottom_at": "Γ", "distance_to_the_next_conduction_band_eV": 0.44, "hole_mass_mₑ": 6.3, "hole_masses_by_direction_mₑ": {"along c": 6.0, "along a": 6.2, "along b": 6.6}, "hole_density_of_states_mass_mₑ": 10, "effective_density_of_valence_states_at_300_K_per_cm3": 8e+20, "valence_top_at": "near k = (0, 0.44, 0)", "distance_to_the_next_valence_band_eV": 0.0}, "ground_state": {"method": "r²SCAN", "program": "dft", "energy_above_hull_meV_per_atom": 2, "magnetic_order": "none"}, "run_times": {"this_property": ["r²SCAN single point with band energies, 6 runs (36 atoms, 24 k-points): from 13 s (bands at 33 k-points) to 77 s (bands at 320 k-points) on 16 vCPUs (AMD EPYC), summing to 3.8 min.", "r²SCAN single point with band energies (36 atoms, 24 k-points, bands at 1 k-point): 13 s on 4 vCPUs (AMD EPYC).", "BoltzTraP2, band interpolation and Boltzmann transport (36 atoms, 12 bands, 480 irreducible k-points): 11 s on 4 vCPUs (Intel Xeon).", "Together these used 62 vCPU-minutes."]}}